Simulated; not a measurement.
{"subject": "BP with Mg on 6.25% of the B sites (2.7×10²¹ cm⁻³)", "series": ["Dopants on 6.25% of the B sites of BP (2.7×10²¹ cm⁻³)", "Mg on B in BP"], "host": {"name": "BP", "space_group": "F-43m", "conventional_vectors_ang": {"a": [4.536, 0.0, 0.0], "b": [0.0, 4.536, 0.0], "c": [0.0, 0.0, 4.536]}, "about": "Its lattice was relaxed beforehand in our DFT code, with r²SCAN.", "conduction_edge_at": "0.82 of the way from Γ to X", "valence_edge_at": "Γ"}, "cell": {"about": "One neutral dopant in a periodic cell with the undoped lattice, so the dopants form an ordered array, all of them substitutional, with no pairs, clusters or compensating defects. It doesn't show whether so much can be dissolved, or how much of it would be active in a real sample. In particular, one neutral dopant can't form a negative DX centre by taking another's electron.", "formula": "B15P16Mg", "nearest_dopants_apart_ang": 7.9, "vectors_ang": [[-4.536, 4.536, 4.536], [4.536, -4.536, 4.536], [4.536, 4.536, -4.536]]}, "structure": {"method": "r²SCAN in VASP 6.6.1 (our patched build), on a k-mesh of 4×4×4, shifted off Γ, with our own optimiser. PBEsol first relaxed 6 starts with no symmetry in a cell of 64 atoms: the dopant on its site, with its neighbours moved out or in, with a bond broken in either of two ways, and shaken. r²SCAN then relaxed the lowest few there, each with the symmetry that it nearly had, and the best once more with no symmetry and a bond stretched. The lowest, and up to three others that might be lower at this concentration, were then relaxed in this cell. A form with less symmetry is taken only if it's lower by about 0.03 eV. In r²SCAN, a dopant whose valence differs from the replaced atom's began with a moment, and unless one is given lost it, or was lower without it. A hybrid's own relaxation, which wasn't run, might trap a carrier that this leaves free.", "site": "B site, beside 4 P", "point_group": "-43m", "keeps_the_site's_symmetry": true, "dopant's_move_ang": 0.0, "bonds_ang": ["P 2.275", "P 2.275", "P 2.275", "P 2.275"], "the_replaced_atom's_bonds_ang": ["P 1.964", "P 1.964", "P 1.964", "P 1.964"], "atoms_near_the_dopant_ang": ["Mg 0.000 0.000 0.000", "P 1.314 -1.314 -1.314", "P -1.314 1.314 -1.314", "P -1.314 -1.314 1.314", "P 1.314 1.314 1.314", "B -0.003 -2.311 2.311", "B -0.003 2.311 -2.311", "B -2.311 -0.003 2.311", "B 2.311 2.311 0.003", "B 2.311 0.003 2.311", "B -2.311 2.311 -0.003", "B 0.003 2.311 2.311", "B 0.003 -2.311 -2.311", "B 2.311 -0.003 -2.311", "B 2.311 -2.311 -0.003", "B -2.311 0.003 -2.311", "B -2.311 -2.311 0.003", "P -1.109 1.109 3.409", "P -1.109 -1.109 -3.409", "P -1.109 -3.409 -1.109", "P -1.109 3.409 1.109", "P 1.109 -3.409 1.109", "P -3.409 -1.109 -1.109", "P 1.109 1.109 -3.409", "P 3.409 1.109 -1.109", "P 3.409 -1.109 1.109", "P 1.109 -1.109 3.409", "P -3.409 1.109 1.109", "P 1.109 3.409 -1.109"]}, "lattice_strain": {"method": "r²SCAN in VASP 6.6.1 (our patched build): the doped cell's stress, less the undoped cell's and corrected for the plane waves' cutoff and the forces left on its atoms, over the host's stiffness. This is the strain that would free the cell, to first order, averaged over the dopant's orientations. It includes the free carriers' own effect. The bands below are at the undoped lattice, and the gap's further change is the undoped host's under this strain, in r²SCAN.", "known_error": "Against measured lattices, for 17 dopants in Si, Ge, diamond, GaAs, GaSb and two oxides, the median error in the strain over the dopants' density was 0.25 Å³, or 9%, with every sign right, which passed our check. In those oxides, Nb's in SrTiO₃ was 1% too large, and Sn's in In₂O₃ 37% too small. It has no layered host.", "mean_linear_strain_percent": 1.638, "linear_strain_over_the_dopants'_density_ang3": 6.11, "gap's_further_change_eV": 0.068}, "bands": {"method": "Each method is a self-consistent run in VASP 6.6.1 (our patched build) on the structure above, with a Gaussian smearing of 0.08 eV and no spin–orbit coupling. Our own script unfolds its orbitals by projecting them on the host's Bloch states. A doped cell's band edge is where most of the weight of the host's edge state has gone, so the dopant's own states may lie in the gap beyond it. Where the dopant splits degenerate states, an edge or valley is the mean of those that fold onto one k-point of the cell. Changes are from the same cell with no dopant, and an edge's own shift is against the mean potential at the cores of the host's atoms beyond the dopant's neighbours. A share on an atom is that of the weight within all the atoms' spheres. Carriers count as free where over half of their orbital (or 35%, if that gives a whole number of them) lies on the host's few states nearest the edge, or nearly all on its nearest dozen, and the edge itself holds some. Two filled orbitals that share one such state evenly count as one. The plane waves reach 330 eV, with the PAW files B_GW, Mg_GW and P_GW. The undoped host's Fermi surface for that many carriers comes from fine k-meshes of its primitive cell, in the same method, at 0 K, and gives the rigid bands' values. The unfolded band's shift and slope at 4 pairs of k-points then give the values with the dopant, and those with the same carriers in a uniform background in its place. Those points lie away from the array's Bragg planes, on HSE06's surface for the nearest of 0.5, 1, 2 or 3 carriers in the cell. An ordered array also slows an orbital just by mixing in the host's states that it folds nearby, as a random alloy wouldn't. So the slope is divided by that which the same mixture of up to 14 of the nearest would have in the rigid bands. The Fermi level and the edges keep the array's repulsion between those states, except among nearly level ones, whose mean is taken. The optical mass is ne²/ε₀ωp², with ωp unscreened, so a measured plasma edge lies lower by about √ε∞. It has no enhancement by phonons. None of these functionals has the carriers' dynamical screening, which narrows a real doped crystal's gap, and only the hybrid has part of their exchange. The array folds host states near the valence edge onto each other, and the dopant's self-consistent potential mixes them. The scattering potential is the root-mean-square matrix element between those that first become nearly level, about 0.48 eV from the edge and 0.98 Å⁻¹ apart, times the cell's volume. Where a second band is nearly level at the same wavevector, the mean includes the element with it too, which may be zero by symmetry. In the Born approximation the rate of scattering between them goes as its square. It isn't a mobility, and says nothing of scattering between other states. It's left out where the dopant mixes them strongly with further levels. Levels are from the doped cell's valence edge, and their ranges are over the k-points that were run. The dopant's own are the states with over a quarter of their weight on it, within the energies that were looked at. For these levels, an edge that isn't well defined is taken as the undoped cell's, aligned by the potential at the cores, or, in a cell with no free carriers or partly filled band, as its lowest empty level, if that is higher.", "known_error": "The masses missed our check against measured plasma energies: for 10 pairs of host and dopant, HSE06's median error was 32%, and the meta-GGAs' 19 to 34%. In HSE06, Mo in In₂O₃ got no mass, and counts as a miss. P in Ge was within 1%, Sn in In₂O₃ about 10% too light, C in GaAs 45% too heavy, and Nb in SrTiO₃ 65% too light. Two labs' masses for Al in ZnO themselves differ by a factor of 1.8. The rise of the absorption edge, or of the Fermi level over the valence edge, missed our check: for 10 donors in oxides and GaN, HSE06's was always above the measured one, by a median of 0.24 eV, or 82%, and the meta-GGAs' by 0.23 to 0.29 eV. It had the right order in 39 of the 41 pairs of one lab's samples that differ by over 0.05 eV. The gap's narrowing by carriers missed our check: for Si in β-Ga₂O₃ and Zn in GaAs, HSE06 gave only about 12% of that inferred from measurements, and the meta-GGAs about 5%. Which of a dopant's carriers are bound, and its own levels, weren't checked against measurements, and one dopant in a cell can't be a mixture of charge states. Mo on 6.25% of In₂O₃'s In sites has no free electrons here in HSE06, though measured Mo-doped films have 2 to 5×10²⁰ cm⁻³. In our tests on F in ZnO and Al in Si, a cutoff of 620 eV with finer grids moved the meta-GGAs' change of gap, Fermi level and mass by at most 1%. For Al in 54 atoms of Si, a finer k-mesh moved HSE06's by 3%, 1% and under 1%. The array's shape matters. For 147 dopants in two shapes of cell, scaled to one concentration, r²SCAN's change of gap differed by a median of 0.012 eV (28% of it), and for one in ten by over 0.04 eV, or more than its own size. Between two shapes of cell, for 120 donors and acceptors in r²SCAN, the dopant's effect on the Fermi level differed by a median of 0.006 eV (2% of its depth), and for one in ten by over 0.04 eV (9%). Its effect on the mass differed by under 4% of the mass for nine in ten.", "HSE06, a screened hybrid": {"k_mesh": "3×3×3, through Γ", "spin": "It was run without spin.", "outcome": "The dopant mixes so strongly with the host's valence band that its holes are neither clearly free nor clearly bound, so they are given no number, Fermi level or mass.", "undoped_gap_eV": 1.962, "conduction_edge": {"shift_eV": 0.176, "weight_kept_percent": 88, "on_the_dopant_percent": 1.7}, "valence_edge": {"note": "It isn't well defined, since the dopant spreads its weight over levels that lie well apart.", "split_between": [{"shift_eV": -1.136, "weight_percent": 27}, {"shift_eV": 0.647, "weight_percent": 67}]}, "impurity_bands_in_the_gap": [{"range_at_its_few_k_points_eV": [-0.34, 0.65], "on_the_dopant_percent": 5, "on_its_neighbours_percent": 37, "can_hold_electrons": 2}], "energies_looked_at_eV": [-1.1, 5.2], "notes": ["Its k-mesh is too coarse to give a wide band's mean level or filling, and may part one such band into several entries."]}, "r²SCAN, a meta-GGA": {"k_mesh": "6×6×6, shifted off Γ", "spin": "It was run without spin.", "outcome": "Each dopant gives 1 free hole to the host's valence band, or 2.7×10²¹ cm⁻³.", "undoped_gap_eV": 1.411, "gap_change_eV": -0.355, "conduction_edge": {"shift_eV": 0.183, "weight_kept_percent": 88, "on_the_dopant_percent": 1.7}, "valence_edge": {"shift_eV": 0.538, "weight_kept_percent": 68, "on_the_dopant_percent": 3.1, "split_between": [{"shift_eV": -1.122, "weight_percent": 26}, {"shift_eV": 0.538, "weight_percent": 68}]}, "free_holes": {"undoped_in_a_uniform_background": {"gap_change_eV": 0.039, "fermi_level_below_the_valence_edge_eV": 0.55, "optical_mass_in_electron_masses": 0.444, "unscreened_plasma_energy_eV": 2.88}, "undoped_with_rigid_bands": {"fermi_level_below_the_valence_edge_eV": 0.552, "optical_mass_in_electron_masses": 0.443, "unscreened_plasma_energy_eV": 2.89, "states_at_the_fermi_level_per_eV_cm3": 7.8e+21}, "rigid_bands'_change_with_spin_orbit_coupling": {"fermi_level's_depth_eV": 0.014, "optical_mass_percent": 1}}, "scattering_potential_for_holes_eV_ang3": 160.0, "notes": ["We couldn't follow the unfolded band at the sampled k-points, where the dopant mixes strongly with it or another band crosses it, so it's given no Fermi level or mass."]}, "TASK, a meta-GGA made for band gaps": {"k_mesh": "6×6×6, shifted off Γ", "spin": "It was run without spin.", "outcome": "Each dopant gives 1 free hole to the host's valence band, or 2.7×10²¹ cm⁻³.", "undoped_gap_eV": 1.479, "gap_change_eV": -0.323, "conduction_edge": {"shift_eV": 0.225, "weight_kept_percent": 88, "on_the_dopant_percent": 1.4}, "valence_edge": {"shift_eV": 0.548, "weight_kept_percent": 71, "on_the_dopant_percent": 2.7, "split_between": [{"shift_eV": -1.268, "weight_percent": 23}, {"shift_eV": 0.548, "weight_percent": 71}]}, "free_holes": {"with_the_dopant": {"fermi_level_below_the_valence_edge_eV": 0.492, "fermi_level_below_the_conduction_edge_eV": 1.648, "optical_mass_in_electron_masses": 0.462, "unscreened_plasma_energy_eV": 2.83}, "undoped_in_a_uniform_background": {"gap_change_eV": 0.04, "fermi_level_below_the_valence_edge_eV": 0.622, "optical_mass_in_electron_masses": 0.401, "unscreened_plasma_energy_eV": 3.04}, "undoped_with_rigid_bands": {"fermi_level_below_the_valence_edge_eV": 0.623, "optical_mass_in_electron_masses": 0.4, "unscreened_plasma_energy_eV": 3.04, "states_at_the_fermi_level_per_eV_cm3": 7e+21}}, "band_at_the_fermi_surface": {"slope_over_the_undoped_band's": 0.86, "at_each_pair_of_k_points": [0.89, 0.86, 0.85], "with_only_the_seven_nearest_put_down_to_the_array": 0.82, "with_the_array's_own_slowing": 0.74, "weight_kept_percent": 52, "on_the_dopant_percent": 3.4, "mostly_in_its_shell": "p", "on_the_replaced_atom_when_undoped_percent": 2.6}, "scattering_potential_for_holes_eV_ang3": 160.0, "notes": ["At some of the sampled k-points the unfolded band isn't well defined, and the values rest on the others.", "The dopant's effect on the Fermi level's depth is uncertain. Against the uniform background it's -0.13 eV by the sampled k-points, but -0.18 eV by the two cells' own k-meshes, of a depth of 0.49 eV.", "The mass with the dopant is rough, and may change much with the cell, since the band keeps only 52% of its weight at the sampled k-points."]}, "LAK, a meta-GGA made for gaps and bonding": {"k_mesh": "6×6×6, shifted off Γ", "spin": "It was run without spin.", "outcome": "The dopant mixes so strongly with the host's valence band that its holes are neither clearly free nor clearly bound, so they are given no number, Fermi level or mass.", "undoped_gap_eV": 1.767, "conduction_edge": {"shift_eV": 0.186, "weight_kept_percent": 89, "on_the_dopant_percent": 1.7}, "valence_edge": {"note": "It isn't well defined, since the dopant spreads its weight over levels that lie well apart.", "split_between": [{"shift_eV": -1.125, "weight_percent": 26}, {"shift_eV": 0.572, "weight_percent": 68}]}, "impurity_bands_in_the_gap": [{"mean_eV": 0.08, "range_eV": [-0.41, 0.57], "filled_percent": 59, "on_the_dopant_percent": 4, "on_its_neighbours_percent": 37, "can_hold_electrons": 2}], "energies_looked_at_eV": [-1.4, 4.9]}, "agreement": "The methods that give one agree on the number of free carriers. At the undoped lattice the gap narrows in r²SCAN and TASK."}, "run_times": ["PBEsol relaxation of a doped cell in VASP, 6 runs (64 atoms): 99 to 314 s each on 8 vCPUs (AMD EPYC, Intel Xeon).", "r²SCAN relaxation of a doped cell in VASP (64 atoms): 246 s on 16 vCPUs (AMD EPYC).", "r²SCAN relaxation of a doped cell in VASP (64 atoms): 622 s on 32 vCPUs (AMD EPYC).", "r²SCAN relaxation of a doped cell in VASP (32 atoms): 108 s on 8 vCPUs (AMD EPYC).", "r²SCAN bands of the doped cell in VASP (32 atoms): 127 s on 8 vCPUs (AMD EPYC).", "r²SCAN stress of the doped cell in VASP (32 atoms): 165 s on 8 vCPUs (Intel Xeon).", "r²SCAN stress of the undoped cell in VASP (32 atoms): 216 s on 8 vCPUs (AMD EPYC).", "r²SCAN bands of the undoped cell in VASP (32 atoms): 207 s on 8 vCPUs (AMD EPYC).", "r²SCAN bands of the undoped cell with carriers in a uniform background in VASP (32 atoms): 229 s on 8 vCPUs (AMD EPYC).", "TASK bands of the doped cell in VASP (32 atoms): 240 s on 8 vCPUs (AMD EPYC).", "TASK bands of the undoped cell in VASP (32 atoms): 250 s on 8 vCPUs (AMD EPYC).", "TASK bands of the undoped cell with carriers in a uniform background in VASP (32 atoms): 258 s on 8 vCPUs (AMD EPYC).", "LAK bands of the doped cell in VASP (32 atoms): 255 s on 8 vCPUs (AMD EPYC).", "LAK bands of the undoped cell in VASP (32 atoms): 130 s on 8 vCPUs (AMD EPYC).", "LAK bands of the undoped cell with carriers in a uniform background in VASP (32 atoms): 133 s on 8 vCPUs (AMD EPYC).", "HSE06 bands of the doped cell in VASP (32 atoms): 674 s on 32 vCPUs (AMD EPYC).", "HSE06 bands of the undoped cell in VASP (32 atoms): 778 s on 32 vCPUs (AMD EPYC).", "HSE06 bands of the undoped cell with carriers in a uniform background in VASP (32 atoms): 623 s on 32 vCPUs (AMD EPYC)."]}